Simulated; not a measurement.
{"formula": "Ta11Al4", "space_group": "P2/m", "property": "Bader charges", "method": {"name": "r²SCAN, with Bader's analysis of the density", "program": "our DFT code", "known_error": "In our tests on over 100 crystals, our DFT code's and VASP's mean charges of an element differed by 0.01 e in the median, and by about 0.3 e at most, in perchlorates, where our DFT code's match a calculation with all the electrons."}, "notes": ["Sites are numbered by element in the order of the structure's list, and are given only where an element's atoms differ by 0.05 e or more.", "A Bader charge is not an oxidation state: in a salt it's usually smaller, and in an alloy it also counts how the atoms share the space.", "Our own script averages the atoms' charges, and gives any maximum of the density on a bond between two like atoms of a non-metal or metalloid to those atoms.", "Electrons between the atoms, as in an electride, count as an atom's unless the density has a maximum there.", "The values leave out spin–orbit coupling."], "values": {"mean_charges_e": {"Ta": 0.03, "Al": -0.07}, "charges_of_unlike_sites_e": {"Ta1": 0.01, "Ta2": -0.48, "Ta3": 0.15, "Ta4": 0.16, "Ta5": -0.01, "Ta6": 0.23, "Ta7": 0.08, "Ta8": 0.03, "Ta9": 0.04, "Al1": -0.1, "Al2": -0.47, "Al3": 0.01, "Al4": 0.03, "Al5": -0.05}, "mean_basin_volumes_Å3": {"Ta": 18.4, "Al": 14.3}}, "structure": {"cell": {"a": 9.972, "b": 5.182, "c": 10.051, "beta": 90.41}, "sites": [["Ta", "2m", 0.1282, 0, 0.4638], ["Ta", "2m", 0.2587, 0, 0.9343], ["Ta", "2m", 0.3967, 0, 0.397], ["Ta", "2m", 0.4637, 0, 0.1299], ["Ta", "2n", 0.036, 0.5, 0.6265], ["Ta", "2n", 0.1031, 0.5, 0.8974], ["Ta", "2n", 0.3712, 0.5, 0.963], ["Ta", "4o", 0.181, 0.2503, 0.1845], ["Ta", "4o", 0.3184, 0.2463, 0.6793], ["Al", "1a", 0, 0, 0], ["Al", "1h", 0.5, 0.5, 0.5], ["Al", "2m", 0.0667, 0, 0.736], ["Al", "2n", 0.2374, 0.5, 0.4349], ["Al", "2n", 0.4326, 0.5, 0.2399]], "relaxed_in": "r²SCAN", "starting_structure": "a calculated one from the Materials Project"}, "ground_state": {"method": "r²SCAN", "program": "our DFT code", "energy_above_hull_meV_per_atom": 26, "magnetic_order": "none"}, "run_times": {"this_property": ["Our DFT code, r²SCAN single point with Bader charges (30 atoms, 192 k-points): 80 s on 16 vCPUs (AMD EPYC)."]}}